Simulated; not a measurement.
{"formula": "LiI7", "space_group": "P-1", "property": "Bader charges", "method": {"name": "r²SCAN+rVV10, with Bader's analysis of the density", "program": "our DFT code", "known_error": "In our tests on over 100 crystals, our DFT code's and VASP's mean charges of an element differed by 0.01 e in the median, and by about 0.3 e at most, in perchlorates, where our DFT code's match a calculation with all the electrons."}, "notes": ["Sites are numbered by element in the order of the structure's list, and are given only where an element's atoms differ by 0.05 e or more.", "A Bader charge is not an oxidation state: in a salt it's usually smaller, and in an alloy it also counts how the atoms share the space.", "Our own script averages the atoms' charges, and gives any maximum of the density on a bond between two like atoms of a non-metal or metalloid to those atoms.", "The values leave out spin–orbit coupling.", "The remaining notes are on the crystal's structure and ground state.", "With spin–orbit coupling a gap in r²SCAN+rVV10 is usually too narrow, so it needn't be nearer the real one than the gap without."], "caution": "The crystal's structure or ground state is in some doubt; see the notes after the results.", "values": {"mean_charges_e": {"Li": 0.9, "I": -0.13}, "charges_of_unlike_sites_e": {"I1": 0.06, "I2": -0.3, "I3": -0.15, "I4": 0.01, "I5": -0.13, "I6": -0.1, "I7": -0.29}, "mean_basin_volumes_Å3": {"Li": 4.3, "I": 46.4}}, "structure": {"cell": {"a": 9.414, "b": 9.239, "c": 9.625, "alpha": 94.31, "beta": 80.87, "gamma": 127.01}, "sites": [["Li", "2i", 0.1782, 0.4444, 0.2956], ["I", "2i", 0.0777, 0.7515, 1.0806], ["I", "2i", 0.3027, 0.2438, 0.2788], ["I", "2i", 0.1856, 0.7594, 0.7263], ["I", "2i", 0.2591, 0.2383, 0.5765], ["I", "2i", 0.2809, 0.7658, 0.4351], ["I", "2i", 0.2223, 0.2323, 0.8982], ["I", "2i", 0.3788, 0.7328, 0.0924]], "relaxed_in": "r²SCAN+rVV10", "starting_structure": "a calculated one from the Open Quantum Materials Database"}, "ground_state": {"method": "r²SCAN+rVV10", "program": "our DFT code", "energy_above_hull_meV_per_atom": 34, "magnetic_order": "none"}, "notes_on_the_results": {"notes": ["The remaining notes are on the crystal's structure and ground state.", "The crystal's relaxation moved far from the starting structure.", "In our tests on crystals of molecules, so narrow a gap in r²SCAN+rVV10 was typically 25 to 40% narrower than HSE06's, which may itself be too narrow."]}, "run_times": {"this_property": ["Our DFT code, r²SCAN+rVV10 single point with Bader charges (16 atoms, 60 k-points): 31 s on 16 vCPUs (Intel Xeon)."]}}